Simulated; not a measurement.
{"formula": "Tl2PbCr2O8", "space_group": "R-3m", "property": "electric field gradients and quadrupole couplings", "method": {"name": "r²SCAN", "program": "dft", "known_error": "In our tests on 74 crystals, 83 quadrupole couplings of various elements lay typically 10% from the measured ones, and within 25% four times in five, though small ones can be far off."}, "notes": ["The gradients are for atoms at rest. Vzz is the tensor's principal value of largest size. A coupling is the size of eQVzz/h, for the isotope's tabulated quadrupole moment Q (Stone, IAEA, INDC(NDS)-0833, 2021). A site's number counts its element's sites in the structure's order.", "Spin–orbit coupling is left out, which can move the gradients at and beside Tl and Pb. In our tests it moved some heavy elements' by next to nothing, and Bi's in Bi₂Se₃ by over half.", "We haven't compared a gradient at Tl and Pb with measurement, so the known error doesn't cover it.", "The remaining notes are on the crystal's structure and ground state.", "The gap in r²SCAN is typically 20 to 30% too narrow, by our tests.", "With spin–orbit coupling a gap in r²SCAN is usually too narrow, so it needn't be nearer the real one than the gap without."], "values": {"sites": {"Tl": {"Vzz_1e21_V_per_m2": -7.94, "asymmetry": 0.0}, "Pb": {"Vzz_1e21_V_per_m2": -22.0, "asymmetry": 0.0}, "Cr": {"Vzz_1e21_V_per_m2": 0.85, "asymmetry": 0.0, "isotope": "53Cr", "quadrupole_coupling_size_MHz": 3.08, "highest_NQR_line_MHz": 1.54}, "O1": {"Vzz_1e21_V_per_m2": 3.12, "asymmetry": 0.0, "Vzz_axis": "along c (towards a neighbouring Cr)", "isotope": "17O", "quadrupole_coupling_size_MHz": 1.93, "highest_NQR_line_MHz": 0.58}, "O2": {"Vzz_1e21_V_per_m2": 2.56, "asymmetry": 0.14, "Vzz_axis": "towards a neighbouring Cr", "isotope": "17O", "quadrupole_coupling_size_MHz": 1.58, "highest_NQR_line_MHz": 0.473}}}, "structure": {"cell": {"a": 5.747, "c": 21.72}, "sites": [["Tl", "6c", 0, 0, 0.2008], ["Pb", "3a", 0, 0, 0], ["Cr", "6c", 0, 0, 0.3959], ["O", "6c", 0, 0, 0.3211], ["O", "18h", 0.1569, 0.8431, 0.5794]], "relaxed_in": "r²SCAN", "starting_structure": "a calculated one from the Materials Cloud three-dimensional crystals database, as copied in the data set Massive Atomic Diversity"}, "ground_state": {"method": "r²SCAN", "program": "dft", "energy_above_hull_meV_per_atom": 0, "magnetic_order": "none"}, "notes_on_the_results": {"notes": ["By Löwdin's projections, O1's p orbital along the axis of Vzz holds 1.49 electrons, and the two across it 1.62 each on average; O2's p orbital along the axis of Vzz holds 1.51 electrons, and the two across it 1.61 each on average. These counts move charge from anions to cations, so they compare only between sites with like neighbours, and to about 0.03 electron. In our tests an imbalance of under 0.2 electron followed the gradient poorly."]}, "run_times": {"this_property": ["r²SCAN single point with electric field gradients (13 atoms, 196 k-points): 13 s on 4 vCPUs (AMD EPYC).", "r²SCAN single point (13 atoms, 196 k-points): 21 s on 4 vCPUs (AMD EPYC).", "Together these used 2.3 vCPU-minutes."]}}